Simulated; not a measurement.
{"formula": "In2SiTe6", "space_group": "C2/c", "property": "refractive index and optical absorption", "method": {"name": "r²SCAN+rVV10 by independent particles, moved to HSE06's gap, without excitons, local fields, phonons or spin–orbit coupling", "program": "dft", "known_error": "In our tests on 54 crystals with direct gaps over 1.2 eV, it missed the refractive index measured below the gap by 3% on average, while Abbe numbers were about a quarter too high, and absorption near the edge was often only half the measured."}, "notes": ["Local fields, which are strong in a molecule or a molecular ion, would lower the index most along its bonds, and can halve the birefringence. If p, d or f levels of Te form a band edge, spin–orbit coupling mixes them, which can brighten a weak or forbidden transition, though not one that parity forbids, and can shrink the spread between polarisations.", "The onsets share the error of HSE06's gap. In our tests on 150 semiconductors to which it gave 1 to 4 eV, HSE06 missed the measured gap by 0.3 eV on average, and was up to about 1 eV too narrow in ionic ones.", "Coordinates of k are in the reciprocal axes of the conventional cell.", "The remaining notes are on the crystal's structure and ground state.", "Without spin–orbit coupling, a narrow gap in r²SCAN+rVV10 of a compound of Sb, Te, Hg or Tl can be too wide as well as too narrow."], "caution": "Some of these results are doubtful; see the notes after them.", "values": {"refractive_index_at_long_wavelengths": 3.19, "electronic_permittivity": 10.2, "refractive_index_at_589_nm": 3.84, "refractive_index_at_589_nm_by_polarisation": {"along b": 3.35, "at 41° from c": 3.36, "at 11° from a": 4.66}, "birefringence_at_long_wavelengths": 0.622, "birefringence_at_589_nm": 1.302, "abbe_number": null, "onset_of_direct_absorption_at_1_per_μm_eV": 1.41, "onset_above_band_gap_eV": 0.18, "onset_of_direct_absorption_at_10_per_μm_eV": 1.68, "direct_absorption_at_589_nm_per_μm": 26, "efficiency_of_an_ideal_solar_cell_0.5_μm_thick_by_direct_absorption_percent": 27.5}, "structure": {"cell": {"a": 14.443, "b": 13.698, "c": 7.858, "beta": 119.9}, "sites": [["In", "8f", 0.2024, 0.1084, 0.4513], ["Si", "4e", 0, 0.356, 0.25], ["Te", "8f", 0.0827, 0.0578, 0.6365], ["Te", "8f", 0.1176, 0.4469, 0.5633], ["Te", "8f", 0.1325, 0.2655, 0.1828]], "relaxed_in": "r²SCAN+rVV10", "starting_structure": "a calculated one from the Alexandria database"}, "ground_state": {"method": "r²SCAN+rVV10", "program": "dft", "energy_above_hull_meV_per_atom": 121, "magnetic_order": "none"}, "notes_on_the_results": {"notes": ["Every transition is moved up by 0.34 eV, which makes the least direct gap 1.40 eV, as in HSE06. The band gap in HSE06 is 1.23 eV, and without phonons nothing is absorbed between the two.", "The transition across r²SCAN+rVV10's least direct gap, at a point near k = (0.53, 0.44, −0.06), is weak: its Kane energy 2|p|²/m is 0.18 eV, as a mean over polarisations. The first transition at that point whose mean Kane energy is 1 eV or more lies 1.48 eV higher.", "Some polarisation reaches 1 per μm at 1.40 eV, and at 1.55 eV all of them do, a spread of 0.15 eV. The first polarisation lies along b and the last at 4° from c, 90° apart.", "Up to 8 eV, the mean ε₂, smoothed, has peaks of 11 at 2.9 eV and 9.7 at 4.8 eV.", "Light of 589 nm lies above the direct gap, so the index there is the real part of a complex one, which we haven't tested and which can change fast with the wavelength. The mean index doesn't rise from 656 nm to 486, where it is 3.78 and 3.38, so it has no Abbe number.", "Sunlight (AM1.5G) offers 38.5 mA/cm² above the band gap of 1.23 eV, of which a film 500 nm thick on a mirror, with no reflection at its front, absorbs 32.1 by direct transitions. With only the radiative loss of a perfect absorber with that gap, a film's efficiency would be 27.5%.", "Spin–orbit coupling, which is left out, narrows the least direct gap by 0.07 eV, and may move the onsets by as much."]}, "run_times": {"this_property": ["HSE06 single point with band energies (18 atoms, 24 k-points, bands at 7 k-points): 71 s on 32 vCPUs (AMD EPYC).", "r²SCAN+rVV10 single point with independent-particle optics, 2 runs (18 atoms, 60 k-points): 37 s (1 k-point for the optics, 31 empty bands) and 13 min (114 empty bands) on 16 vCPUs (AMD EPYC).", "Together these used 4.4 vCPU-hours."]}}